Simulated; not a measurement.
{"material": "amorphous Al₀.₉Hf₀.₁O₁.₅₅ on monolayer MoTe₂", "family": "amorphous insulators on monolayer channels", "design": {"channel": "MoTe2", "host": "Al", "guest": "Hf", "share": 0.1, "nitrogen": 0}, "what": "one periodic stack of amorphous Al₀.₉Hf₀.₁O₁.₅₅ and monolayer MoTe₂, with two interfaces", "formula": "Al58Hf6Mo12H8O103Te24", "method": "A stack is periodic, with one perfect trigonal prismatic sheet of 12 formula units between the two faces of a film of the insulator. The film was melted and quenched alone by the learned potential PET-MAD, with every mass set to 25 u, and four hydrogens on each face, which extra anions balance (two H₂O in an oxide). Restraints kept it within 21 Å, the anions apart, and each hydrogen on an anion near its face. That potential, with D3's dispersion, laid the sheet on the film and set the stack's height. Then r²SCAN+rVV10 relaxed its atoms for up to about eight steps at Γ, and r²SCAN at one other k-point lined up the sheet and the film's middle by the potentials at their atoms. The insulator's edges are medians over 6 cells of the glass alone, which PET-MAD quenched and r²SCAN relaxed. They are from PBE0 with 1/ε∞ of exact exchange, in one snapshot of PET-MAD's zero-point and 300 K vibrations. The sheet is cut from the 2H crystal, as r²SCAN+rVV10 relaxes that. Its edges are the free sheet's in HSE06, each moved as spin–orbit coupling moves r²SCAN's. The code is our DFT code, but for the crystal, the spin–orbit shifts and the glass's ε∞, which are VASP's.", "check_against_measurements": {"summary": "This method failed its check, against 20 barriers for holes by photoemission on MoS₂ and WS₂ of one or more layers. A change of insulator was 1.31 eV off (root mean square), where 0.5 was allowed and predicting no change gives 1.28. The values were 1.0 eV off, and the worst, one each of TiO₂ and ZnO, 2.5 eV. Three changes of channel on silica were 0.95 eV off, against 0.57. Six conduction edges by internal photoemission were from 0.4 eV too low to 1.4 eV too high. These figures are from before hydrogen was tethered to the anions in the melt. The channel's gap, which the barrier for electrons subtracts, is unchecked, as are the density, the permittivity and the bonds.", "properties": {}}, "caveats": ["The barriers rest on the dipoles of the film's faces, which the potential and the assumed amount of hydrogen set, and the standard errors leave that out. The potential feels no long-range field, and nothing keeps a film unpolarised. So a stack's barriers are for the film's middle, between faces whose own can differ by 2 eV. An insulator that is grown on a sheet may meet it quite differently, and its screening of the sheet's gap isn't included.", "A stack has a gap if r²SCAN gives it over 0.3 eV at its one k-point. The others are averaged in, and the mean is unsound if they are the majority.", "By our own rule, a cell is partly crystallised if its cations' strongest Bragg peak is over half a perfect crystal's. Glassy ones have 0.15 to 0.4 of it, and some lie between.", "The hybrid's gaps of these glasses can miss those of real films by about 2 eV either way. Silica's is 9.9 eV against a measured 8.9 (Afanas'ev and Stesmans, 2000).", "The quick quench leaves defects in some films, such as molecules of water, or silicon with under four anions."], "this_stack": {"electron_barrier_ev": 1.927, "hole_barrier_ev": 3.804, "r2scan_gap_at_one_k_point_ev": 1.467}, "mean_of_all_stacks": {"electron_barrier_ev": 1.473, "hole_barrier_ev": 4.26, "percent_with_a_gap": 100.0}, "partly_crystallised": false, "strongest_bragg_peak_of_the_cations": 0.149, "closest_pair_across_without_hydrogen": {"atoms": "Te–O", "angstrom": 2.88}, "hydrogens_on_no_anion": 0, "oxygens_with_two_or_more_hydrogens": 0, "quench_ps": 14.1, "structure_from_learned_potential": {"lattice_angstrom": [[12.271, 0.0, 0.0], [-6.135, 10.627, 0.0], [0.0, 0.0, 25.628]], "sites_fractional": [["Mo", 0.1591, 0.6695, 0.0577], ["Te", 0.8254, 0.3363, 0.9878], ["Te", 0.8251, 0.3366, 0.1284], ["Mo", 0.3261, 0.003, 0.0584], ["Te", 0.9889, 0.6694, 0.9893], ["Te", 0.9932, 0.6711, 0.1269], ["Mo", 0.1576, 0.169, 0.0583], ["Te", 0.8247, 0.8356, 0.9867], ["Te", 0.8238, 0.8365, 0.1281], ["Mo", 0.3266, 0.5034, 0.0581], ["Te", 0.9919, 0.17, 0.9877], ["Te", 0.9909, 0.1685, 0.1282], ["Mo", 0.4925, 0.8363, 0.0576], ["Te", 0.1588, 0.5017, 0.9885], ["Te", 0.1603, 0.5033, 0.1276], ["Mo", 0.491, 0.3333, 0.0581], ["Te", 0.1583, 0.0022, 0.9883], ["Te", 0.1586, 0.0031, 0.1284], ["Mo", 0.6591, 0.6701, 0.0572], ["Te", 0.3248, 0.3355, 0.9884], ["Te", 0.3248, 0.3355, 0.1279], ["Mo", 0.825, 0.0024, 0.0575], ["Te", 0.4926, 0.6692, 0.9871], ["Te", 0.4931, 0.6704, 0.1277], ["Mo", 0.6584, 0.1698, 0.0579], ["Te", 0.3259, 0.8364, 0.9878], ["Te", 0.3258, 0.8357, 0.1278], ["Mo", 0.8245, 0.5019, 0.0583], ["Te", 0.4919, 0.1679, 0.9873], ["Te", 0.492, 0.1685, 0.1288], ["Mo", 0.9901, 0.8372, 0.0583], ["Te", 0.6586, 0.5008, 0.9882], ["Te", 0.6558, 0.5013, 0.1265], ["Mo", 0.992, 0.3362, 0.0584], ["Te", 0.6584, 0.0027, 0.9872], ["Te", 0.6587, 0.0027, 0.1275], ["Al", 0.5042, 0.9376, 0.7834], ["O", 0.4915, 0.5798, 0.6998], ["O", 0.3755, 0.9267, 0.7449], ["O", 0.1428, 0.3124, 0.5521], ["O", 0.5265, 0.1043, 0.6689], ["Al", 0.0857, 0.9182, 0.355], ["O", 0.2596, 0.897, 0.4556], ["Al", 0.7255, 0.8836, 0.6699], ["Al", 0.6621, 0.5248, 0.4447], ["O", 0.0464, 0.0903, 0.694], ["O", 0.5695, 0.6286, 0.7886], ["O", 0.3652, 0.4848, 0.512], ["O", 0.6222, 0.4255, 0.3871], ["Al", 0.1339, 0.9596, 0.782], ["O", 0.0213, 0.6465, 0.5216], ["O", 0.4018, 0.325, 0.8563], ["O", 0.9548, 0.0767, 0.5518], ["O", 0.278, 0.8811, 0.6478], ["Al", 0.1537, 0.04, 0.6658], ["O", 0.0114, 0.9925, 0.7868], ["O", 0.5306, 0.3957, 0.7786], ["O", 0.7982, 0.229, 0.7016], ["O", 0.3172, 0.3282, 0.6989], ["O", 0.565, 0.409, 0.4923], ["Al", 0.1157, 0.8095, 0.6727], ["O", 0.0302, 0.1721, 0.4302], ["O", 0.6283, 0.569, 0.8792], ["O", 0.9521, 0.2093, 0.6277], ["Al", 0.132, 0.5231, 0.3676], ["O", 0.6815, 0.9914, 0.6419], ["O", 0.4433, 0.7732, 0.771], ["O", 0.7122, 0.6526, 0.3189], ["O", 0.3699, 0.3041, 0.5779], ["Al", 0.8461, 0.7783, 0.4319], ["O", 0.724, 0.6373, 0.6581], ["Al", 0.102, 0.5749, 0.8444], ["Al", 0.0019, 0.3224, 0.6783], ["O", 0.1459, 0.1276, 0.6117], ["Al", 0.5945, 0.874, 0.5874], ["Al", 0.3328, 0.4467, 0.3536], ["Al", 0.9859, 0.0826, 0.6265], ["Al", 0.8497, 0.7571, 0.2808], ["O", 0.2785, 0.564, 0.3366], ["O", 0.3267, 0.1311, 0.67], ["O", 0.4264, 0.1538, 0.5014], ["O", 0.1262, 0.4468, 0.4294], ["Al", 0.6633, 0.731, 0.3643], ["Hf", 0.6357, 0.5465, 0.7332], ["O", 0.2952, 0.5056, 0.7539], ["O", 0.6975, 0.8862, 0.54], ["Al", 0.2929, 0.7568, 0.7436], ["O", 0.4648, 0.1048, 0.2827], ["Al", 0.651, 0.0881, 0.6818], ["Al", 0.1359, 0.5749, 0.673], ["O", 0.6419, 0.0336, 0.7482], ["Al", 0.0336, 0.1406, 0.7581], ["O", 0.8684, 0.27, 0.4049], ["O", 0.1198, 0.0378, 0.4071], ["Al", 0.6121, 0.2341, 0.2842], ["O", 0.8729, 0.5338, 0.3319], ["O", 0.7778, 0.4584, 0.7478], ["Al", 0.3176, 0.7721, 0.6236], ["O", 0.175, 0.255, 0.7964], ["Al", 0.971, 0.2441, 0.5584], ["O", 0.7858, 0.5146, 0.5638], ["Al", 0.8076, 0.3847, 0.5781], ["Al", 0.1563, 0.3888, 0.787], ["O", 0.519, 0.9824, 0.8475], ["Al", 0.8861, 0.6524, 0.5289], ["O", 0.2159, 0.2977, 0.3547], ["O", 0.0693, 0.8051, 0.8046], ["O", 0.2319, 0.9202, 0.3549], ["O", 0.7543, 0.8533, 0.7312], ["O", 0.0372, 0.292, 0.7405], ["O", 0.8074, 0.2714, 0.8095], ["O", 0.1548, 0.6477, 0.6109], ["O", 0.7109, 0.0228, 0.3279], ["O", 0.8259, 0.6349, 0.2335], ["O", 0.9778, 0.4548, 0.6879], ["Al", 0.8297, 0.9751, 0.3226], ["Al", 0.4698, 0.438, 0.5365], ["Al", 0.081, 0.5665, 0.5523], ["Al", 0.685, 0.4967, 0.6194], ["Hf", 0.2953, 0.0661, 0.4512], ["O", 0.9615, 0.4038, 0.5706], ["O", 0.8668, 0.7672, 0.5651], ["O", 0.4278, 0.1465, 0.3899], ["O", 0.125, 0.6489, 0.9043], ["Al", 0.5434, 0.6077, 0.6316], ["O", 0.3156, 0.6989, 0.4293], ["Al", 0.59, 0.9493, 0.378], ["Al", 0.0391, 0.0539, 0.4656], ["O", 0.839, 0.8902, 0.2704], ["O", 0.8947, 0.2358, 0.497], ["Al", 0.2083, 0.2076, 0.5558], ["O", 0.2159, 0.7108, 0.8074], ["O", 0.7856, 0.6563, 0.7837], ["Al", 0.5709, 0.4233, 0.8506], ["O", 0.1275, 0.6933, 0.7162], ["O", 0.0137, 0.4019, 0.3255], ["O", 0.7724, 0.8456, 0.8441], ["O", 0.6012, 0.7664, 0.6331], ["O", 0.9979, 0.7879, 0.305], ["O", 0.9462, 0.1367, 0.3303], ["O", 0.166, 0.9415, 0.7166], ["Hf", 0.3384, 0.2686, 0.7774], ["O", 0.2793, 0.0972, 0.7922], ["O", 0.9448, 0.7114, 0.687], ["Al", 0.3116, 0.4697, 0.6843], ["Al", 0.9996, 0.2931, 0.4421], ["Hf", 0.8327, 0.2202, 0.3311], ["O", 0.6625, 0.2206, 0.3482], ["Al", 0.2832, 0.5461, 0.4651], ["Hf", 0.9464, 0.6598, 0.7635], ["O", 0.5532, 0.7845, 0.365], ["O", 0.6667, 0.6642, 0.423], ["O", 0.8104, 0.8711, 0.3757], ["Al", 0.8932, 0.7836, 0.636], ["Al", 0.2642, 0.4712, 0.5656], ["O", 0.6786, 0.3765, 0.8582], ["O", 0.0137, 0.5278, 0.24], ["O", 0.1263, 0.4517, 0.8392], ["O", 0.6655, 0.2677, 0.4518], ["O", 0.9078, 0.9039, 0.4783], ["Al", 0.3988, 0.6709, 0.3808], ["Al", 0.815, 0.3837, 0.6986], ["Al", 0.8413, 0.9251, 0.7878], ["O", 0.585, 0.5403, 0.5793], ["Hf", 0.8414, 0.4776, 0.2617], ["O", 0.4298, 0.913, 0.3675], ["Al", 0.2671, 0.8108, 0.4029], ["O", 0.8158, 0.6312, 0.4672], ["Al", 0.3721, 0.016, 0.6882], ["Al", 0.7921, 0.1598, 0.7683], ["Al", 0.5894, 0.2663, 0.3947], ["O", 0.3723, 0.52, 0.6176], ["O", 0.3103, 0.6836, 0.6837], ["O", 0.952, 0.539, 0.8178], ["O", 0.5519, 0.4083, 0.664], ["O", 0.684, 0.2552, 0.5497], ["O", 0.0636, 0.8911, 0.6301], ["Al", 0.5809, 0.267, 0.508], ["Al", 0.6063, 0.4841, 0.3234], ["O", 0.4703, 0.4883, 0.3219], ["O", 0.6572, 0.0354, 0.4334], ["O", 0.1842, 0.1169, 0.4997], ["Al", 0.7511, 0.1842, 0.4576], ["O", 0.4379, 0.8226, 0.5813], ["Al", 0.3964, 0.2889, 0.6491], ["Al", 0.089, 0.1549, 0.3639], ["O", 0.8752, 0.0835, 0.7804], ["O", 0.8611, 0.9176, 0.6313], ["Al", 0.6941, 0.6885, 0.8348], ["O", 0.0909, 0.0419, 0.3151], ["O", 0.2087, 0.5535, 0.5266], ["O", 0.6402, 0.3924, 0.2782], ["O", 0.7532, 0.3969, 0.641], ["O", 0.1608, 0.4403, 0.6589], ["O", 0.9788, 0.7849, 0.3987], ["O", 0.3849, 0.537, 0.414], ["Al", 0.9903, 0.6786, 0.3548], ["O", 0.1232, 0.665, 0.3726], ["Al", 0.3919, 0.0264, 0.3396], ["Al", 0.4526, 0.6409, 0.7576], ["O", 0.776, 0.285, 0.2643], ["Al", 0.7952, 0.4016, 0.8155], ["Al", 0.8445, 0.9035, 0.5447], ["H", 0.036, 0.4352, 0.2899], ["H", 0.0547, 0.0282, 0.2807], ["H", 0.7593, 0.6123, 0.2079], ["H", 0.0812, 0.5625, 0.215], ["H", 0.1753, 0.7644, 0.8094], ["H", 0.3494, 0.3021, 0.8869], ["H", 0.571, 0.0702, 0.8554], ["H", 0.1534, 0.7366, 0.8992]]}, "structure_after_r2scan": {"lattice_angstrom": [[12.271, 0.0, 0.0], [-6.135, 10.627, 0.0], [0.0, 0.0, 25.628]], "sites_fractional": [["Mo", 0.1771, 0.7497, 0.0608], ["Te", 0.8459, 0.4037, 0.9882], ["Te", 0.84, 0.4038, 0.1334], ["Mo", 0.3622, 0.0665, 0.0615], ["Te", 0.0084, 0.7394, 0.9895], ["Te", 0.0124, 0.7375, 0.1333], ["Mo", 0.1759, 0.2511, 0.0627], ["Te", 0.8444, 0.9042, 0.9878], ["Te", 0.8417, 0.9021, 0.1346], ["Mo", 0.3664, 0.5672, 0.0624], ["Te", 0.0094, 0.2368, 0.9892], ["Te", 0.0077, 0.2341, 0.1356], ["Mo", 0.4884, 0.879, 0.0605], ["Te", 0.1829, 0.5672, 0.9988], ["Te", 0.1825, 0.5699, 0.1249], ["Mo", 0.4902, 0.3792, 0.0616], ["Te", 0.1786, 0.0699, 0.9982], ["Te", 0.1793, 0.0692, 0.1262], ["Mo", 0.6755, 0.7529, 0.0605], ["Te", 0.342, 0.3989, 0.9887], ["Te", 0.3437, 0.3988, 0.1359], ["Mo", 0.8573, 0.069, 0.0617], ["Te", 0.5095, 0.7325, 0.9864], ["Te", 0.5122, 0.736, 0.1353], ["Mo", 0.6753, 0.2502, 0.0609], ["Te", 0.3397, 0.8979, 0.9867], ["Te", 0.3418, 0.8984, 0.1346], ["Mo", 0.8575, 0.5697, 0.0609], ["Te", 0.5103, 0.2328, 0.9874], ["Te", 0.5107, 0.2324, 0.1353], ["Mo", 0.9943, 0.8896, 0.0622], ["Te", 0.6734, 0.5667, 0.9969], ["Te", 0.6717, 0.5679, 0.122], ["Mo", 0.9959, 0.3879, 0.0629], ["Te", 0.6731, 0.0653, 0.9969], ["Te", 0.6712, 0.0645, 0.1246], ["Al", 0.5, 0.9262, 0.7822], ["O", 0.4848, 0.5672, 0.6993], ["O", 0.3699, 0.9146, 0.7445], ["O", 0.1378, 0.2975, 0.5508], ["O", 0.5214, 0.0935, 0.6686], ["Al", 0.0865, 0.9038, 0.3525], ["O", 0.2557, 0.8818, 0.4558], ["Al", 0.7185, 0.8688, 0.6696], ["Al", 0.6605, 0.5095, 0.4445], ["O", 0.0422, 0.0794, 0.6936], ["O", 0.5652, 0.6174, 0.7879], ["O", 0.3599, 0.4701, 0.5119], ["O", 0.6225, 0.4076, 0.3873], ["Al", 0.1285, 0.9481, 0.7821], ["O", 0.0189, 0.6359, 0.5206], ["O", 0.3941, 0.3143, 0.8557], ["O", 0.9471, 0.062, 0.5522], ["O", 0.273, 0.8697, 0.6478], ["Al", 0.1488, 0.0286, 0.6654], ["O", 0.0058, 0.9812, 0.7864], ["O", 0.5241, 0.3839, 0.7776], ["O", 0.7946, 0.2165, 0.699], ["O", 0.3111, 0.3157, 0.6981], ["O", 0.5619, 0.3932, 0.4918], ["Al", 0.1105, 0.7981, 0.6724], ["O", 0.0381, 0.1646, 0.4277], ["O", 0.6231, 0.5554, 0.8782], ["O", 0.9481, 0.1978, 0.6269], ["Al", 0.1305, 0.5084, 0.3662], ["O", 0.6748, 0.977, 0.6409], ["O", 0.438, 0.7615, 0.7702], ["O", 0.7246, 0.6365, 0.3175], ["O", 0.3649, 0.2898, 0.5769], ["Al", 0.8376, 0.7642, 0.4275], ["O", 0.7181, 0.6258, 0.6577], ["Al", 0.0915, 0.5608, 0.8454], ["Al", 0.9957, 0.3104, 0.6775], ["O", 0.1399, 0.1142, 0.6108], ["Al", 0.589, 0.8601, 0.5865], ["Al", 0.3398, 0.4408, 0.3551], ["Al", 0.9796, 0.0691, 0.6261], ["Al", 0.8557, 0.742, 0.2781], ["O", 0.2792, 0.5506, 0.3369], ["O", 0.3214, 0.1189, 0.6695], ["O", 0.4236, 0.1371, 0.5018], ["O", 0.124, 0.4334, 0.4285], ["Al", 0.6444, 0.6941, 0.359], ["Hf", 0.6318, 0.5352, 0.7329], ["O", 0.2889, 0.4936, 0.7535], ["O", 0.6912, 0.8725, 0.5384], ["Al", 0.2869, 0.7443, 0.7441], ["O", 0.466, 0.0868, 0.2828], ["Al", 0.646, 0.0761, 0.68], ["Al", 0.1303, 0.5634, 0.6729], ["O", 0.637, 0.0227, 0.7465], ["Al", 0.0281, 0.1288, 0.7576], ["O", 0.8672, 0.2514, 0.4031], ["O", 0.1211, 0.0245, 0.4044], ["Al", 0.6124, 0.2176, 0.2834], ["O", 0.8739, 0.518, 0.329], ["O", 0.7696, 0.4478, 0.7466], ["Al", 0.3116, 0.7605, 0.6232], ["O", 0.169, 0.2433, 0.7959], ["Al", 0.9663, 0.2298, 0.5576], ["O", 0.786, 0.5078, 0.5643], ["Al", 0.8052, 0.3759, 0.5788], ["Al", 0.1494, 0.3772, 0.7868], ["O", 0.5126, 0.9679, 0.8463], ["Al", 0.8846, 0.644, 0.5277], ["O", 0.2313, 0.287, 0.3517], ["O", 0.0631, 0.7944, 0.8053], ["O", 0.2318, 0.9041, 0.3549], ["O", 0.7467, 0.8414, 0.7314], ["O", 0.0317, 0.2801, 0.7398], ["O", 0.8045, 0.2648, 0.8042], ["O", 0.1485, 0.6364, 0.6108], ["O", 0.7111, 0.0065, 0.326], ["O", 0.828, 0.617, 0.2314], ["O", 0.9726, 0.4433, 0.688], ["Al", 0.8278, 0.9554, 0.3218], ["Al", 0.4659, 0.4242, 0.5356], ["Al", 0.0771, 0.5552, 0.5519], ["Al", 0.6812, 0.4857, 0.619], ["Hf", 0.2943, 0.0509, 0.4511], ["O", 0.9576, 0.3926, 0.5697], ["O", 0.8645, 0.7596, 0.5632], ["O", 0.4276, 0.1298, 0.3899], ["O", 0.091, 0.6253, 0.9053], ["Al", 0.5381, 0.5929, 0.6313], ["O", 0.3114, 0.686, 0.4304], ["Al", 0.5905, 0.9307, 0.376], ["Al", 0.039, 0.0398, 0.4616], ["O", 0.8451, 0.8757, 0.2694], ["O", 0.8926, 0.2207, 0.4955], ["Al", 0.2033, 0.1923, 0.5546], ["O", 0.2115, 0.6957, 0.8089], ["O", 0.7812, 0.6457, 0.7834], ["Al", 0.5635, 0.4099, 0.8501], ["O", 0.1222, 0.6821, 0.7166], ["O", 0.0144, 0.3841, 0.3249], ["O", 0.7674, 0.8337, 0.8439], ["O", 0.5959, 0.7521, 0.6316], ["O", 0.0042, 0.7743, 0.3025], ["O", 0.9474, 0.1187, 0.33], ["O", 0.1585, 0.9293, 0.7164], ["Hf", 0.3323, 0.257, 0.7771], ["O", 0.2747, 0.0861, 0.7913], ["O", 0.9397, 0.7002, 0.6859], ["Al", 0.306, 0.4575, 0.6839], ["Al", 0.9992, 0.2793, 0.4411], ["Hf", 0.8332, 0.2032, 0.329], ["O", 0.664, 0.2054, 0.3477], ["Al", 0.2794, 0.5338, 0.4657], ["Hf", 0.9434, 0.6515, 0.7631], ["O", 0.5489, 0.7666, 0.3633], ["O", 0.6605, 0.6436, 0.4204], ["O", 0.7963, 0.8452, 0.373], ["Al", 0.8896, 0.774, 0.6347], ["Al", 0.2584, 0.456, 0.5654], ["O", 0.6696, 0.3604, 0.856], ["O", 0.0178, 0.5105, 0.242], ["O", 0.119, 0.4395, 0.8391], ["O", 0.6629, 0.2473, 0.4524], ["O", 0.9029, 0.8933, 0.4743], ["Al", 0.3955, 0.6607, 0.3817], ["Al", 0.8094, 0.3715, 0.699], ["Al", 0.8353, 0.9133, 0.7877], ["O", 0.5804, 0.5274, 0.5782], ["Hf", 0.8426, 0.4613, 0.2581], ["O", 0.429, 0.8955, 0.3676], ["Al", 0.2634, 0.796, 0.403], ["O", 0.8133, 0.6201, 0.4663], ["Al", 0.3673, 0.0043, 0.6879], ["Al", 0.7875, 0.1479, 0.7663], ["Al", 0.5896, 0.2483, 0.3945], ["O", 0.3668, 0.5055, 0.6172], ["O", 0.3043, 0.6724, 0.6834], ["O", 0.9453, 0.527, 0.8155], ["O", 0.5458, 0.3974, 0.6627], ["O", 0.6795, 0.2457, 0.5524], ["O", 0.0599, 0.88, 0.6293], ["Al", 0.5779, 0.2508, 0.5084], ["Al", 0.6154, 0.4717, 0.3239], ["O", 0.496, 0.5113, 0.3315], ["O", 0.6579, 0.0174, 0.4312], ["O", 0.1799, 0.1014, 0.4985], ["Al", 0.7506, 0.1658, 0.4549], ["O", 0.4327, 0.8113, 0.5811], ["Al", 0.3911, 0.2767, 0.6484], ["Al", 0.0966, 0.1457, 0.3608], ["O", 0.8699, 0.0721, 0.78], ["O", 0.8557, 0.9049, 0.6326], ["Al", 0.689, 0.6765, 0.8347], ["O", 0.0978, 0.0309, 0.3126], ["O", 0.204, 0.54, 0.5267], ["O", 0.6361, 0.3742, 0.2785], ["O", 0.75, 0.3884, 0.6414], ["O", 0.1553, 0.4291, 0.6582], ["O", 0.974, 0.7713, 0.3958], ["O", 0.3812, 0.5265, 0.4158], ["Al", 0.988, 0.6632, 0.3531], ["O", 0.1211, 0.6498, 0.372], ["Al", 0.3918, 0.0089, 0.3393], ["Al", 0.4474, 0.6288, 0.7573], ["O", 0.7749, 0.2678, 0.263], ["Al", 0.7884, 0.3915, 0.814], ["Al", 0.8395, 0.8921, 0.5409], ["H", 0.0313, 0.4208, 0.2892], ["H", 0.0592, 0.0164, 0.2786], ["H", 0.765, 0.5992, 0.2039], ["H", 0.082, 0.5382, 0.2151], ["H", 0.1802, 0.7554, 0.8141], ["H", 0.3415, 0.2956, 0.886], ["H", 0.5578, 0.054, 0.8574], ["H", 0.0802, 0.6972, 0.9006]]}, "definitions": "The barrier for holes is the channel's valence edge less the insulator's, and that for electrons is the insulator's conduction edge less the channel's. By our own rule, the glass's valence edge passes over one filled level for every 20 anions, which in oxides usually puts it 0.2 to 0.7 eV under the highest, and with nitrogen can put it further. Its conduction edge passes over up to as many empty levels that are spread over fewer than ten atoms.", "run_times": ["r²SCAN and HSE06 on the channel in our DFT code, 2 runs (3 to 12 atoms): 17 to 235 s each on 16 vCPUs (AMD EPYC, Intel Xeon).", "melt, quench and vibrations of the glass with PET-MAD, 6 runs (120 atoms): 1,011 to 3,952 s each on 4 vCPUs (AMD EPYC, Intel Xeon).", "r²SCAN relaxation of the glass in our DFT code, 6 runs (120 atoms): 106 to 282 s each on 16 vCPUs (AMD EPYC, Intel Xeon).", "levels of the glass in our DFT code, once with HSE06 and twice with dielectric-dependent PBE0, 6 runs (120 atoms): 231 to 403 s each on 16 vCPUs (AMD EPYC, Intel Xeon).", "melt and quench of the film with PET-MAD, 16 runs (175 atoms): 2,437 to 3,177 s each on 4 vCPUs (AMD EPYC).", "relaxation of the sheet on the film with PET-MAD and D3, 16 runs (211 atoms): 517 to 1,259 s each on 4 vCPUs (AMD EPYC).", "r²SCAN+rVV10 relaxation of the stack in our DFT code, 16 runs (211 atoms): 103 to 193 s each on 16 vCPUs (AMD EPYC, Intel Xeon)."]}